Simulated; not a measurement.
{"formula": "Ir2O2F3", "space_group": "C2/c", "property": "electric field gradients and quadrupole couplings", "method": {"name": "r²SCAN", "program": "dft", "known_error": "These runs use the DFT code's usual PAW data, as the ground state did."}, "notes": ["The gradients are for atoms at rest. Vzz is the tensor's principal value of largest size. A coupling is the size of eQVzz/h, for the isotope's tabulated quadrupole moment Q (Stone, IAEA, INDC(NDS)-0833, 2021). A site's number counts its element's sites in the structure's order.", "Spin–orbit coupling is left out, which can move the gradients at and beside Ir. In our tests it moved some heavy elements' by next to nothing, and Bi's in Bi₂Se₃ by over half.", "The gradients are those of the magnetic state, whose order, uneven filling of the orbitals or slight distortion can give a site a gradient or an asymmetry that the structure's symmetry forbids. Where it makes a site's atoms differ, the largest is given. An NQR line leaves out the hyperfine field of that order, which would split it.", "The remaining notes are on the crystal's structure and ground state.", "Without a U, r²SCAN can turn an insulating oxide or halide with moments into a metal.", "r²SCAN can give a metal moments that are too large, or that the real one lacks, and can choose the wrong order."], "caution": "Some of these results are doubtful; see the notes after them.", "structure": {"cell": {"a": 12.505, "b": 4.675, "c": 5.495, "beta": 99.14}, "sites": [["Ir", "8f", 0.1514, 0.2395, 0.2944], ["O", "8f", 0.2034, 0.089, 0.629], ["F", "4e", 0, 0.063, 0.25], ["F", "8f", 0.0964, 0.4161, 0.9585]], "relaxed_in": "r²SCAN", "starting_structure": "a guess, made by putting other elements into another crystal's structure, and relaxing or resizing it with learned potentials"}, "values": {"sites": {"Ir": {"Vzz_1e21_V_per_m2": 6.89, "asymmetry": 0.72, "Vzz_axis": "at 87° to its shortest bond (to O)", "isotope": "191Ir", "quadrupole_coupling_size_MHz": 136, "highest_NQR_line_MHz": 73.6}, "O": {"Vzz_1e21_V_per_m2": -12.7, "asymmetry": 0.17, "isotope": "17O", "quadrupole_coupling_size_MHz": 7.85, "highest_NQR_line_MHz": 2.34}, "F1": {"Vzz_1e21_V_per_m2": 18.3, "asymmetry": 0.5}, "F2": {"Vzz_1e21_V_per_m2": 17.0, "asymmetry": 0.55}}}, "ground_state": {"method": "r²SCAN", "program": "dft", "energy_above_hull_meV_per_atom": 0, "magnetic_order": "antiferromagnetic", "kind_of_order_is_decided_in_this_method": false}, "notes_on_the_results": {"notes": ["By Löwdin's projections in the DFT code, Ir's d orbitals hold 7.08 electrons, and dxy + dx²−y² − (dxz + dyz)/2 − dz² is −0.07, with z along the axis of Vzz. These counts move charge from anions to cations, so they compare only between sites with like neighbours, and to about 0.03 electron. A positive imbalance makes Vzz more positive, but uneven p orbitals, which aren't counted, often outweigh it.", "The gradient at Ir is less sure than the known error says.", "At O, F1 and F2, a coarser mesh of k-points may change the gradient by up to a quarter, or by 0.04 × 10²¹ V/m² where it is small.", "The remaining notes are on the crystal's structure and ground state.", "The magnetic order is undecided, since the lowest states are too close to rank with confidence.", "Spin–orbit coupling takes the ground state's density of states at the Fermi level from 0.34 to 0.48 per eV per atom.", "Spin–orbit coupling takes the ground state's largest spin moment from 0.16 to 0.07 μB."]}, "run_times": {"this_property": ["r²SCAN single point with electric field gradients (28 atoms, 320 k-points, spin-polarised): 2.7 min on 16 vCPUs (Intel Xeon).", "r²SCAN single point with electric field gradients on a coarser k-mesh as a check (28 atoms, 168 k-points, spin-polarised): 54 s on 16 vCPUs (Intel Xeon).", "r²SCAN single point (28 atoms, 336 k-points, spin-polarised): 82 s on 16 vCPUs (AMD EPYC).", "Together these used 80 vCPU-minutes."]}}